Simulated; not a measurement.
{"formula": "HfNb3Co8", "space_group": "P3m1", "property": "plasma frequency and Fermi velocity", "method": {"name": "r²SCAN", "program": "The DFT code and BoltzTraP2 26.3.1", "known_error": "In our tests on 28 metals, its plasma frequencies missed the measured ones by 13% in the median and were mostly too high, most of all in the magnets Fe and FeSn, at 1.7 and 2.6 times the measured."}, "notes": ["BoltzTraP2 interpolated the bands from 419 irreducible k-points. The sums over the Fermi surface are at 300 K, without spin–orbit coupling. The plasma frequency is Drude's, unscreened. All electrons are taken to have one mean free path λ, which isn't calculated. Correlations that make electrons heavier are left out.", "These are the figures of the magnetic order that is given, and can change much with that order.", "The remaining notes are on the crystal's structure and ground state.", "r²SCAN puts the magnetic metals Cr, Fe and Co too low in energy beside many of their compounds, so one that has been made can seem unstable, most of all where that element is among its competing phases.", "r²SCAN can give a metal moments that are too large, or that the real one lacks, and can choose the wrong order."], "structure": {"cell": {"a": 4.814, "c": 7.864}, "sites": [["Hf", "1a", 0, 0, 0], ["Nb", "1a", 0, 0, 0.3865], ["Nb", "1b", "1/3", "2/3", 0.4899], ["Nb", "1b", "1/3", "2/3", 0.8597], ["Co", "1c", "2/3", "1/3", 0.4398], ["Co", "1c", "2/3", "1/3", 0.9418], ["Co", "3d", 0.4976, 0.5024, 0.1854], ["Co", "3d", 0.8361, 0.1639, 0.688]], "relaxed_in": "r²SCAN", "starting_structure": "a calculated one from the Alexandria database"}, "values": {"plasma_frequency_eV": 2.36, "rms_fermi_velocity_1e5_m_per_s": 1.98, "resistivity_times_mean_free_path_1e-16_ohm_m2": 19.1, "lowest_plasma_frequency_eV": 2.14, "highest_plasma_frequency_eV": 2.47, "resistivity_times_mean_free_path_along_best_axis_1e-16_ohm_m2": 18.3, "resistivity_times_mean_free_path_along_worst_axis_1e-16_ohm_m2": 20.9, "spin_polarisation_of_current_percent": 13}, "ground_state": {"method": "r²SCAN", "program": "dft", "energy_above_hull_meV_per_atom": 43, "magnetic_order": "ferromagnetic"}, "notes_on_the_results": {"notes": ["The plasma frequency is 2.47 eV in the ab plane and 2.14 along c, with a root mean square of 2.36.", "The resistivity times λ is 18.3 × 10⁻¹⁶ Ω m² in the ab plane and 20.9 along c, with a harmonic mean of 19.1.", "The mean plasma frequency is 1.78 eV for the majority spin and 1.56 eV for the minority spin, which add in squares. In these sums the two spins have 0.31 and 0.41 states per eV and atom, with root-mean-square velocities of 2.27 and 1.72 × 10⁵ m/s. With one relaxation time, the current's spin polarisation is 13%, in favour of the majority spin."]}, "run_times": {"this_property": ["r²SCAN single point with band energies, 6 runs (12 atoms, 800 k-points, spin-polarised): from 34 s (bands at 210 k-points) to 2.1 min (bands at 320 k-points) on 16 vCPUs, summing to 7.7 min.", "BoltzTraP2, band interpolation and Boltzmann transport, 3 runs (12 atoms): from 5 s (25 bands, 69 irreducible k-points) to 7 s (25 bands, 419 irreducible k-points) on 4 vCPUs (AMD EPYC), summing to 17 s.", "Together these used 2.1 vCPU-hours."]}}